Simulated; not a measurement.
{"formula": "Rb3Na2IrO6", "space_group": "C2/m", "property": "Mössbauer parameters", "of": {"nucleus": "193Ir"}, "method": {"name": "r²SCAN", "program": "dft", "known_error": "These runs use the DFT code's usual PAW data, as the ground state did."}, "notes": ["The hyperfine field rests on the calculated magnetic order, leaves out its orbital and dipolar parts, which can be as large, and isn't given as a value. It has hardly been tested at this nucleus, and may be several times off.", "Spin–orbit coupling is left out, which can move the gradients at and beside Ir. In our tests it moved some heavy elements' by next to nothing, and Bi's in Bi₂Se₃ by over half.", "The gradients are those of the magnetic state, whose order, uneven filling of the orbitals or slight distortion can give a site a gradient or an asymmetry that the structure's symmetry forbids.", "The gradient at Ir depends on how its open d shell is filled, which spin–orbit coupling, left out here, can change. In our tests on four salts of Fe with nearly degenerate d orbitals, the splittings were mostly 1.6 to 3 times too large.", "The remaining notes are on the crystal's structure and ground state.", "Without a U, r²SCAN can turn an insulating oxide or halide with moments into a metal.", "The magnetic orders were compared without spin–orbit coupling, which is strong on Ir, and can change which is lowest.", "r²SCAN can give a metal moments that are too large, or that the real one lacks, and can choose the wrong order."], "values": {"sites": {"Ir": {"isomer_shift_mm_per_s": 1.46, "quadrupole_splitting_mm_per_s": -1.04, "Vzz_1e21_V_per_m2": -6.38, "asymmetry": 0.61, "Vzz_axis": "towards a neighbouring O", "contact_hyperfine_field_T": null}}}, "structure": {"cell": {"a": 5.943, "b": 10.286, "c": 6.422, "beta": 107.55}, "sites": [["Rb", "2a", 0, 0, 0], ["Rb", "4g", 0, 0.3234, 0], ["Na", "4h", 0, 0.1649, 0.5], ["Ir", "2d", 0, 0.5, 0.5], ["O", "4i", 0.2959, 0, 0.6847], ["O", "8j", 0.1941, 0.3671, 0.6744]], "relaxed_in": "r²SCAN", "starting_structure": "a calculated one from the Alexandria database"}, "ground_state": {"method": "r²SCAN", "program": "dft", "energy_above_hull_meV_per_atom": 38, "magnetic_order": "ferromagnetic"}, "notes_on_the_results": {"notes": ["The parameters are for atoms at rest. Velocities are for the γ ray of 73 keV. The splitting has the sign of eQVzz, for the ground level's tabulated quadrupole moment Q of +751 mb (Stone, IAEA, INDC(NDS)-0833, 2021).", "At Ir the calculation gives a contact hyperfine field of −63.7 T, counted as positive along the crystal's net spin moment.", "By Löwdin's projections in the DFT code, Ir's d orbitals hold 6.46 electrons, and dxy + dx²−y² − (dxz + dyz)/2 − dz² is −0.08, with z along the axis of Vzz. These counts move charge from anions to cations, so they compare only between sites with like neighbours, and to about 0.03 electron. A positive imbalance makes Vzz more positive, but uneven p orbitals, which aren't counted, often outweigh it.", "The isomer shift is against Ir metal, from the density at the nucleus by a straight line that is fitted to the measured shifts of 7 sites. So few sites make the known error itself unsure, and five of them are complex ions, which we calculated in salts of our own choice."]}, "run_times": {"this_property": ["r²SCAN single point with electric field gradients (12 atoms, 1,089 k-points, spin-polarised): 35 s on 16 vCPUs (Intel Xeon).", "r²SCAN single point with electric field gradients on a coarser k-mesh as a check (12 atoms, 480 k-points, spin-polarised): 73 s on 4 vCPUs (Intel Xeon).", "r²SCAN single point (12 atoms, 576 k-points, spin-polarised): 66 s on 16 vCPUs (Intel Xeon).", "Together these used 32 vCPU-minutes."]}}